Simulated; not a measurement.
{"formula": "BiVO2(SeO3)2", "space_group": "P2_1/c", "property": "relaxed structure and ground state", "method": {"name": "rev-vdW-DF2", "program": "VASP 6.6.1", "in_general": "The crystal is relaxed with density functional theory in VASP, a plane-wave PAW code, using rev-vdW-DF2, a nonlocal van der Waals functional, with spin. DFT starts from a learned potential's guess (PET-MAD or PET-OMat) where that lies near the starting structure, and from the starting structure too where the guess goes far. A few collinear magnetic orders are tried wherever a moment survives, and the relaxation keeps the starting symmetry unless such an order lowers it. All this is at 0 K, for perfectly ordered crystals, without zero-point energy, spin–orbit coupling or a Hubbard U. VASP gives the energies, forces and stresses, and our own optimiser moves the atoms and the cell, with the stress corrected for the finite cutoff.", "caveats": ["Spin–orbit coupling, which is left out, may narrow this gap. In our tests on 266 insulators with bismuth, pooled over methods from PBE and r²SCAN to hybrids and G₀W₀, it took 0.45 eV off the gap in the median, and up to 1.7."]}, "structure": {"cell": {"a": 6.811, "b": 7.171, "c": 27.204, "beta": 90.39}, "sites": [["Bi", "4e", 0.074, 0.2336, 0.2865], ["Bi", "4e", 0.377, 0.7296, 0.3178], ["V", "4e", 0.3625, 0.0378, 0.5553], ["V", "4e", 0.3877, 0.5201, 0.5577], ["Se", "4e", 0.0283, 0.25, 0.4252], ["Se", "4e", 0.1127, 0.2332, 0.1678], ["Se", "4e", 0.2068, 0.748, 0.9562], ["Se", "4e", 0.4534, 0.7348, 0.1795], ["O", "4e", 0.0171, 0.5931, 0.8013], ["O", "4e", 0.0305, 0.5633, 0.3033], ["O", "4e", 0.0457, 0.7359, 0.1345], ["O", "4e", 0.0981, 0.5609, 0.0493], ["O", "4e", 0.1035, 0.5558, 0.5537], ["O", "4e", 0.1963, 0.7458, 0.3945], ["O", "4e", 0.3019, 0.2467, 0.0359], ["O", "4e", 0.3068, 0.2219, 0.2095], ["O", "4e", 0.2993, 0.7309, 0.2302], ["O", "4e", 0.3623, 0.5587, 0.4705], ["O", "4e", 0.3655, 0.555, 0.9674], ["O", "4e", 0.3743, 0.0617, 0.3072], ["O", "4e", 0.3749, 0.0947, 0.8039], ["O", "4e", 0.394, 0.0683, 0.6144], ["O", "4e", 0.4207, 0.0456, 0.1152], ["O", "4e", 0.4304, 0.751, 0.5587]], "relaxed_in": "rev-vdW-DF2", "starting_structure": "a measured one from the Crystallography Open Database", "before_relaxation": {"space_group": "P2_1/c", "cell": {"a": 6.782, "b": 7.176, "c": 27.047, "beta": 90.3}, "sites": [["Bi", "4e", 0.0743, 0.2338, 0.289], ["Bi", "4e", 0.3823, 0.7316, 0.3182], ["V", "4e", 0.3599, 0.0396, 0.5529], ["V", "4e", 0.387, 0.5223, 0.5569], ["Se", "4e", 0.0298, 0.249, 0.4252], ["Se", "4e", 0.1079, 0.2353, 0.1683], ["Se", "4e", 0.2087, 0.7496, 0.9566], ["Se", "4e", 0.4562, 0.7366, 0.1801], ["O", "4e", 0.0179, 0.5936, 0.8022], ["O", "4e", 0.0274, 0.5639, 0.3044], ["O", "4e", 0.0385, 0.7354, 0.1347], ["O", "4e", 0.0947, 0.5642, 0.0505], ["O", "4e", 0.1004, 0.5615, 0.5552], ["O", "4e", 0.209, 0.747, 0.3954], ["O", "4e", 0.2946, 0.2479, 0.0342], ["O", "4e", 0.3042, 0.2288, 0.2076], ["O", "4e", 0.3075, 0.7336, 0.2304], ["O", "4e", 0.3613, 0.5626, 0.4719], ["O", "4e", 0.3646, 0.5622, 0.9705], ["O", "4e", 0.3732, 0.0655, 0.3074], ["O", "4e", 0.3741, 0.0946, 0.8054], ["O", "4e", 0.3984, 0.0696, 0.612], ["O", "4e", 0.4186, 0.0487, 0.114], ["O", "4e", 0.4385, 0.7485, 0.5601]]}}, "values": {"volume_Å3_per_atom": 13.84, "density_g_per_cm3": 5.46, "formation_energy_eV_per_atom": -1.436, "band_gap_eV": 2.22, "least_direct_gap_eV": 2.41, "magnetic_order": "none"}, "measured": ["The calculation began from the structure of COD 4315916 (Li et al., Inorganic Chemistry, 2010, doi:10.1021/ic100462r)."], "notes_on_the_results": {"notes": ["Relaxed BiVO₂(SeO₃)₂: space group P2_1/c, 96 atoms in the primitive cell, 13.84 Å³ per atom, 5.46 g/cm³", "Neighbours: Bi1 and Bi2 have 9 O at 2.28 to 2.82 Å. V1 and V2 have 6 O (2 at 1.64 to 1.68, 3 at 1.94 to 2.11 and 1 at 2.39 to 2.48 Å, the nearest two 102 to 104° apart) [VO₆ octahedron, uneven bonds, angles 72 to 104°]. Se1, Se2, Se3 and Se4 have 3 O at 1.68 to 1.79 Å [SeO₃ trigonal pyramid]. O1 has 1 Se at 1.75 Å and 3 Bi (1 at 2.41, 1 at 2.76 and 1 at 2.79 Å). O2 has 1 Se at 1.75 Å and 3 Bi (1 at 2.43, 1 at 2.67 and 1 at 2.82 Å). O3 and O6 have 1 Se at 1.68 to 1.70 Å and 1 Bi at 2.30 to 2.43 Å (Se–O–Bi 142 to 147°). O4 and O5 have 1 Se at 1.75 Å and 1 V at 1.94 to 1.96 Å (Se–O–V 126 to 135°). O7 and O16 have 2 V (1 at 1.68 and 1 at 2.09 to 2.11 Å) (133 to 157° apart). O8 has 1 Se at 1.74 Å and 2 Bi at 2.28 and 2.64 Å. O9, O12 and O13 have 1 Se at 1.74 to 1.75 Å and 2 Bi at 2.36 to 2.58 Å. O10 and O11 have 1 Se at 1.78 to 1.79 Å and 2 V (1 at 1.96 and 1 at 2.39 to 2.48 Å). O14 and O15 have 1 V at 1.64 to 1.65 Å and 1 Bi at 2.63 to 2.81 Å (V–O–Bi 142 to 150°). The shortest V–V distance is 3.46 Å.", "The strongest bonds, judged by their lengths, form a three-dimensional network, which would be layers without the V–O bonds of 2.39 Å or more.", "DFT ends in this structure both from the starting structure and from a learned potential's guess.", "Formation energy: −1.436 eV per atom, from rhombohedral Bi (space group R-3m), bcc V (space group Im-3m), trigonal Se (space group P3_121) and O₂ molecules.", "Magnetism: no moments survive from a start with parallel spins.", "Band gap (rev-vdW-DF2): 2.22 eV, indirect, from the zone-boundary point k = (0.5, 0.5, 0) to Γ. The least direct gap is 2.41 eV, at a point near k = (0, 0.28, 0). Spin–orbit coupling, which is left out, may narrow this gap. In our tests on 266 insulators with bismuth, pooled over methods from PBE and r²SCAN to hybrids and G₀W₀, it took 0.45 eV off the gap in the median, and up to 1.7. Here k is in the reciprocal axes of the conventional cell."]}, "run_times": {"this_calculation": ["The learned potential PET-OMat, first guess at the structure, which DFT may not use (96 atoms): 28 s on 4 vCPUs (Intel Xeon).", "VASP, rev-vdW-DF2 single point, 3 runs (96 atoms): from 28 min (9 k-points, spin-polarised, light settings) to 48 min (18 k-points) on 32 vCPUs (AMD EPYC), summing to 1.9 h.", "The learned potential PET-OMat, finite-difference Hessian to precondition DFT's relaxation, 2 runs (96 atoms): 41 to 59 s each on 4 vCPUs (AMD EPYC).", "VASP, rev-vdW-DF2 relaxation, 2 runs (96 atoms, 9 k-points): 1.7 h (6 steps) and 2.2 h (7 steps) on 32 vCPUs (AMD EPYC).", "VASP, rev-vdW-DF2 single point with band energies (96 atoms, 12 k-points, bands at 67 k-points): 5.0 h on 32 vCPUs (AMD EPYC).", "Together these used 345 vCPU-hours."]}}